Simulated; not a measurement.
{"formula": "CsRb3Mg2Pb2", "space_group": "Pm", "property": "phonon spectrum", "method": {"name": "harmonic phonons by finite displacements in r²SCAN", "program": "The DFT code for the forces and phonopy 4.13 for the interpolation, with our own scripts for the force constants and sums", "known_error": "In our tests of r²SCAN on insulators without moments, the highest optical frequency at Γ, without any longitudinal shift, was typically 1.3% from the measured one (91 crystals) and the entropy at 298 K 1.2% (62), with nine in ten within about 6 and 4%, but one soft polar mode was 30% too low."}, "notes": ["The force constants are from frozen waves at 8 distinct wavevectors, on a superlattice that is at least 13 Å across. The softest waves were calculated again with more k-points.", "The sums over the modes are given whether or not the crystal survives to each temperature, and leave out anharmonicity and thermal expansion.", "An instability between the calculated wavevectors could be missed, as could a weak one to a uniform strain.", "The Debye temperature is that of a Debye spectrum with the same mean frequency, and can lie far from the usual one, which rests on the sound waves.", "The dispersion's lines are in the reciprocal axes of the conventional cell, and run from Γ up to the wave that doubles the primitive cell. A point with * is interpolated, which is least sure for the lowest branches, and can make a real mode imaginary. Without the LO–TO splitting, its longitudinal modes may be too low at ζ = 0, and any interpolated point is less sure.", "Wavevectors q are in the reciprocal axes of the conventional cell.", "The vibrations are calculated without spin–orbit coupling, which can shift them with such heavy atoms.", "The remaining notes are on the crystal's structure and ground state.", "The ground state's two gaps alone don't show whether spin–orbit coupling has inverted the bands.", "Without spin–orbit coupling, the gap in r²SCAN of a compound of Pb, Bi or Po can be far wider than the real one, as it is in PbTe and Bi₂Te₃."], "caution": "Some of these results are doubtful; see the notes after them.", "values": {"has_imaginary_modes": false, "highest_frequency_cm-1": 284, "optical_frequencies_at_gamma_cm-1": [33, 43, 44, 46, 46, 48, 50, 53, 54, 55, 63, 63, 70, 73, 83, 107, 119, 120, 164, 252, 282], "frequencies_at_zone_boundary_cm-1": {"q = (1/2, 0, 1/2)": [20, 23, 24, 32, 33, 42, 45, 49, 51, 51, 53, 54, 57, 65, 65, 70, 74, 84, 106, 119, 120, 164, 252, 284], "q = (0, 1/2, 0)": [22, 23, 32, 33, 35, 36, 41, 42, 49, 49, 53, 56, 64, 65, 68, 68, 77, 77, 121, 121, 132, 133, 272, 273], "q = (1/2, 0, 0)": [26, 28, 31, 36, 36, 40, 40, 40, 46, 51, 53, 59, 62, 63, 66, 69, 69, 84, 106, 116, 119, 164, 252, 283], "q = (0, 0, 1/2)": [27, 28, 29, 36, 38, 39, 39, 42, 44, 51, 53, 56, 59, 66, 67, 68, 70, 84, 107, 117, 119, 164, 252, 284], "q = (0, 1/2, 1/2)": [28, 28, 30, 32, 37, 38, 39, 39, 45, 45, 57, 57, 63, 64, 68, 69, 77, 78, 123, 123, 133, 133, 272, 273], "q = (1/2, 1/2, 0)": [29, 29, 32, 33, 37, 39, 39, 40, 45, 46, 53, 54, 63, 63, 68, 69, 78, 79, 123, 123, 133, 133, 272, 273], "q = (1/2, 1/2, 1/2)": [33, 33, 35, 37, 38, 38, 39, 40, 45, 47, 56, 56, 60, 62, 69, 70, 75, 77, 120, 120, 133, 133, 270, 271]}, "dispersion_cm-1": {"(ζ, 0, 0)": {"ζ = 0": [0, 0, 0, 33, 43, 44, 46, 46, 48, 50, 53, 54, 55, 63, 63, 70, 73, 83, 107, 119, 120, 164, 252, 282], "ζ = 1/8*": [8, 8, 12, 34, 42, 43, 45, 46, 48, 51, 53, 55, 56, 63, 64, 70, 72, 82, 107, 119, 120, 164, 252, 282], "ζ = 1/4*": [16, 17, 22, 36, 41, 41, 42, 44, 47, 51, 53, 57, 57, 64, 65, 70, 71, 82, 107, 118, 119, 164, 252, 282], "ζ = 3/8*": [22, 24, 30, 36, 38, 40, 40, 42, 46, 50, 53, 58, 60, 64, 66, 69, 69, 83, 107, 117, 119, 164, 252, 283], "ζ = 1/2": [26, 28, 31, 36, 36, 40, 40, 40, 46, 51, 53, 59, 62, 63, 66, 69, 69, 84, 106, 116, 119, 164, 252, 283]}, "(0, ζ, 0)": {"ζ = 0": [0, 0, 0, 33, 43, 44, 46, 46, 48, 50, 53, 54, 55, 63, 63, 70, 73, 83, 107, 119, 120, 164, 252, 282], "ζ = 1/8*": [7, 10, 13, 32, 41, 43, 44, 46, 48, 50, 51, 57, 59, 62, 66, 70, 72, 82, 108, 119, 120, 161, 254, 282], "ζ = 1/4*": [13, 19, 25, 30, 36, 40, 43, 44, 47, 49, 50, 60, 62, 63, 69, 70, 71, 80, 113, 120, 121, 154, 259, 280], "ζ = 3/8*": [18, 27, 29, 33, 34, 36, 42, 43, 48, 50, 50, 60, 63, 64, 67, 70, 75, 78, 120, 121, 123, 144, 266, 277], "ζ = 1/2": [22, 23, 32, 33, 35, 36, 41, 42, 49, 49, 53, 56, 64, 65, 68, 68, 77, 77, 121, 121, 132, 133, 272, 273]}, "(0, 0, ζ)": {"ζ = 0": [0, 0, 0, 33, 43, 44, 46, 46, 48, 50, 53, 54, 55, 63, 63, 70, 73, 83, 107, 119, 120, 164, 252, 282], "ζ = 1/8*": [8, 9, 12, 34, 42, 42, 46, 46, 48, 51, 53, 54, 56, 63, 64, 70, 72, 82, 107, 119, 120, 164, 252, 282], "ζ = 1/4*": [15, 17, 23, 35, 40, 40, 44, 44, 49, 50, 53, 56, 56, 64, 65, 71, 71, 83, 107, 119, 119, 164, 252, 283], "ζ = 3/8*": [23, 23, 31, 35, 39, 39, 41, 43, 46, 50, 53, 56, 58, 65, 66, 69, 71, 83, 107, 118, 119, 164, 252, 284], "ζ = 1/2": [27, 28, 29, 36, 38, 39, 39, 42, 44, 51, 53, 56, 59, 66, 67, 68, 70, 84, 107, 117, 119, 164, 252, 284]}}, "density_of_states": {"bin_width_cm-1": 20, "percent_of_modes": [2, 22, 27, 21, 3, 6, 7, 2, 1, 0, 0, 0, 2, 4, 2]}, "mean_frequency_cm-1": 81, "mean_frequency_by_element_cm-1": {"Cs": 46, "Rb": 53, "Mg": 169, "Pb": 52}, "debye_temperature_of_the_mean_frequency_K": 155, "widest_gap_cm-1": 88, "branch_groups": [{"branches": 18, "range_cm-1": [0, 84], "kinetic_energy_percent": {"Rb": 50, "Pb": 33, "Cs": 16}}, {"branches": 4, "range_cm-1": [106, 164], "kinetic_energy_percent": {"Mg": 96}}, {"branches": 2, "range_cm-1": [252, 284], "kinetic_energy_percent": {"Mg": 95}}], "zero_point_energy_meV_per_atom": 15.0, "vibrational_free_energy_meV_per_atom": {"50 K": 12, "100 K": 0, "200 K": -40, "298 K": -91, "600 K": -292, "1000 K": -620}, "vibrational_entropy_J_per_K_mol_atoms": {"50 K": 15.6, "100 K": 29.3, "200 K": 45.2, "298 K": 54.8, "600 K": 72.1, "1000 K": 84.8}, "isochoric_heat_capacity_J_per_K_mol_atoms": {"50 K": 17.2, "100 K": 21.7, "200 K": 23.9, "298 K": 24.4, "600 K": 24.8, "1000 K": 24.9}, "isochoric_specific_heat_at_298_K_J_per_g_K": 0.229, "mean_on_site_force_constant_N_per_m": {"Cs": 19, "Rb": 15, "Mg": 48, "Pb": 50}, "rms_displacement_along_one_axis_at_298_K_Å": {"Cs": 0.213, "Rb": 0.226, "Mg": 0.188, "Pb": 0.191}, "rms_displacement_along_one_axis_at_0_K_Å": {"Cs": 0.056, "Rb": 0.065, "Mg": 0.073, "Pb": 0.046}, "rms_displacement_by_axis_at_298_K_Å": {"Cs": {"a": 0.225, "b": 0.204, "c": 0.214}, "Rb": {"a": 0.234, "b": 0.214, "c": 0.235}, "Mg": {"a": 0.202, "b": 0.171, "c": 0.203}, "Pb": {"a": 0.213, "b": 0.173, "c": 0.206}}}, "structure": {"cell": {"a": 7.346, "b": 6.807, "c": 7.539, "beta": 104.95}, "sites": [["Cs", "1a", 0, 0, 0], ["Rb", "1a", 0.3431, 0, 0.6662], ["Rb", "1b", 0.0752, 0.5, 0.3847], ["Rb", "1b", 0.7312, 0.5, 0.7202], ["Mg", "2c", 0.5408, 0.25, 0.1947], ["Pb", "1a", 0.7812, 0, 0.4529], ["Pb", "1b", 0.2948, 0.5, 0.9408]], "relaxed_in": "r²SCAN", "starting_structure": "a calculated one from the Open Quantum Materials Database"}, "ground_state": {"method": "r²SCAN", "program": "dft", "energy_above_hull_meV_per_atom": 3, "magnetic_order": "none"}, "notes_on_the_results": {"notes": ["With so small a gap the electrons are smeared by 0.15 eV, as a metal's are, which can put some of them across it.", "The band gap in r²SCAN is too small for Born charges, so the LO–TO splitting is left out near Γ, and the top of each band of modes may be too low. So may the highest frequency, and any gap between the bands may be too wide or not be real.", "The zone's boundary is listed only where a wave doubles the cell. The softest mode there has 64% of its kinetic energy on Pb, 23% on Rb and 12% on Cs. Pb moves furthest."]}, "run_times": {"this_property": ["r²SCAN single point, 140 runs: from 14 s (8 atoms, 288 k-points) to 5.4 min (16 atoms, 360 k-points) on 16 vCPUs, summing to 3.1 h.", "phonopy, phonon spectrum and thermal properties from given force constants (8 atoms): 2 s on 4 vCPUs (AMD EPYC).", "phonopy, phonon density of states from given force constants (8 atoms): 1 s on 4 vCPUs (AMD EPYC).", "phonopy, phonon dispersion from given force constants (8 atoms): 2 s on 4 vCPUs (AMD EPYC).", "Together these used 49 vCPU-hours."]}}